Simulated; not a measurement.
{"formula": "LaCoGe3", "space_group": "I4mm", "property": "relaxed structure and ground state", "method": {"name": "optB86b-vdW", "program": "VASP 6.6.1", "in_general": "The crystal is relaxed with density functional theory in VASP, a plane-wave PAW code, using optB86b-vdW, a nonlocal van der Waals functional, with spin. DFT starts from a learned potential's guess (PET-MAD or PET-OMat) where that lies near the starting structure, and from the starting structure too where the guess goes far. A few collinear magnetic orders are tried wherever a moment survives, and the relaxation keeps the starting symmetry unless such an order lowers it. All this is at 0 K, for perfectly ordered crystals, without zero-point energy, spin–orbit coupling or a Hubbard U. VASP gives the energies, forces and stresses, and our own optimiser moves the atoms and the cell, with the stress corrected for the finite cutoff."}, "values": {"volume_Å3_per_atom": 18.54, "density_g_per_cm3": 7.45, "formation_energy_eV_per_atom": -0.649, "band_gap_eV": 0.0, "magnetic_order": "none"}, "structure": {"cell": {"a": 4.339, "c": 9.844}, "sites": [["La", "2a", 0, 0, 0], ["Co", "2a", 0, 0, 0.3347], ["Ge", "2a", 0, 0, 0.5676], ["Ge", "4b", 0, 0.5, 0.2424]], "relaxed_in": "optB86b-vdW", "starting_structure": "a measured one from the Crystallography Open Database", "before_relaxation": {"space_group": "I4mm", "cell": {"a": 4.35, "c": 9.868}, "sites": [["La", "2a", 0, 0, 0], ["Co", "2a", 0, 0, 0.3361], ["Ge", "2a", 0, 0, 0.5659], ["Ge", "4b", 0, 0.5, 0.2353]]}}, "measured": ["Measured at an unlisted temperature: a = 4.350 Å and c = 9.868 Å (Pecharsky et al., Physical Review B 47, 11839, 1993; COD 1527923). The relaxed volume is 0.8% smaller. In the measured cell, the relaxed fractional coordinates put every atom within 0.05 Å of its measured place."], "notes_on_the_results": {"notes": ["Relaxed LaCoGe₃: space group I4mm, 5 atoms in the primitive cell, 18.54 Å³ per atom, 7.45 g/cm³", "Neighbours: La has 12 Ge (4 at 3.14, 4 at 3.23 and 4 at 3.34 Å) and 5 Co (1 at 3.29 and 4 at 3.47 Å). Co has 5 Ge (1 at 2.29 and 4 at 2.35 Å) and 5 La (1 at 3.29 and 4 at 3.47 Å). Ge1 has 1 Co at 2.29 Å, 4 Ge at 2.77 Å and 4 La at 3.14 Å. Ge2 has 2 Co at 2.35 Å (135° apart), 6 Ge (2 at 2.77 and 4 at 3.07 Å) and 4 La (2 at 3.23 and 2 at 3.34 Å).", "Formation energy: −0.649 eV per atom, from double hcp La (space group P6_3/mmc), ferromagnetic hcp Co (space group P6_3/mmc) and Ge (space group Fd-3m).", "Magnetism: no moments. No lower state came from starting with parallel or opposed spins.", "Band gap (optB86b-vdW): none, so it is a metal. The density of states at the Fermi level, averaged over about 0.1 eV, is 0.39 per eV per atom."]}, "run_times": {"this_calculation": ["VASP, optB86b-vdW single point, 9 runs: from 47 s (5 atoms, 75 k-points, spin-polarised, light settings) to 4.0 min (10 atoms, 128 k-points, spin-polarised, light settings) on 16 vCPUs (AMD EPYC), summing to 16 min.", "The learned potential PET-OMat, finite-difference Hessian to precondition DFT's relaxation (5 atoms): 7 s on 4 vCPUs (Intel Xeon).", "VASP, optB86b-vdW relaxation (5 atoms, 200 k-points, 7 steps): 3.2 min on 16 vCPUs (AMD EPYC).", "VASP, optB86b-vdW single point with band energies (5 atoms, 512 k-points, bands at 114 k-points): 89 s on 16 vCPUs (AMD EPYC).", "Together these used 5.4 vCPU-hours."]}}